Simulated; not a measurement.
{"formula": "Sc3AuC", "space_group": "I4/mcm", "property": "Bader charges", "method": {"name": "r²SCAN, with Bader's analysis of the density", "program": "our DFT code", "known_error": "In our tests on over 100 crystals, our DFT code's and VASP's mean charges of an element differed by 0.01 e in the median, and by about 0.3 e at most, in perchlorates, where our DFT code's match a calculation with all the electrons."}, "notes": ["A Bader charge is not an oxidation state: in a salt it's usually smaller, and in an alloy it also counts how the atoms share the space.", "Our own script averages the atoms' charges, and gives any maximum of the density on a bond between two like atoms of a non-metal or metalloid to those atoms.", "Electrons between the atoms, as in an electride, count as an atom's unless the density has a maximum there.", "The values leave out spin–orbit coupling."], "structure": {"cell": {"a": 6.28, "c": 9.051}, "sites": [["Sc", "4a", 0, 0, 0.25], ["Sc", "8h", 0.1968, 0.6968, 0], ["Au", "4b", 0, 0.5, 0.25], ["C", "4c", 0, 0, 0]], "relaxed_in": "r²SCAN", "starting_structure": "a calculated one from the Alexandria database"}, "values": {"mean_charges_e": {"Sc": 1.62, "Au": -2.53, "C": -2.33}, "mean_basin_volumes_Å3": {"Sc": 11.3, "Au": 37.6, "C": 17.8}}, "ground_state": {"method": "r²SCAN", "program": "our DFT code", "energy_above_hull_meV_per_atom": 0, "magnetic_order": "none"}, "run_times": {"this_property": ["Our DFT code, r²SCAN single point with Bader charges (10 atoms, 8×8×8 k-mesh): 19 s on 4 vCPUs (AMD EPYC)."]}}